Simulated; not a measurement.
{"fragment": "SiH2Cl2", "formula": "SiH2Cl2", "covered_by": "Br*, 10 in the cell, or 7.4 a nm²", "face": "Mo₃Si(110)", "about": "Part of a network of reactions for the thermal atomic layer deposition of Mo3Si on itself. The slab was cut from the crystal at rev-vdW-DF2's lattice (a = 4.891 Å), and is 6.7 Å thick, with its lowest 44% of atoms held and Si outermost. In rev-vdW-DF2 it had the lowest surface energy of 15 endings of 5 low-index faces that aren't polar, each in its smallest cell, at chemical potentials midway between those of the film's equilibria with its two neighbouring solids. In rev-vdW-DF2's tests of this slab with Cl, CO and an adatom, a finer k-mesh than the energies' moved an energy of adsorption by up to 0.008 eV (0.5%), a wider cell (where the site was the same) by 0.005 eV (0.3%), and more held layers by 0.05 eV (3.1%), where the percentages are of those energies' mean size.", "method": "Plane-wave PAW DFT in our DFT code. rev-vdW-DF2 made the structures and vibrations, from starts that learned potentials proposed, and r²SCAN+rVV10, optB88-vdW and RPBE are single points on those structures. optB88-vdW is close kin to rev-vdW-DF2, so their agreement shows little. RPBE has no dispersion, so it binds large fragments too weakly, to the slab and to each other. A star marks what is adsorbed. Energies are electronic, with no zero-point energy unless they say so. PET-MAD ran with D3 dispersion. The slab is Mo48Si24, with its lowest 32 atoms held, in a cell of 1.35 nm² by 27.5 Å, with a dipole correction. Its k-mesh is 2×2 shifted for structures and 3×3 shifted for energies, which are extrapolated from a Gaussian smearing of 0.2 eV. Each energy had a search for lower electronic states. rev-vdW-DF2's also tested for a magnet, and the other methods have spin only where it found one. In a bond or a structure the slab's atoms are marked (s) and the layer's (l), and z is from the slab's highest atom under the layer alone. Atoms count as bonded within 1.22 times the sum of their covalent radii plus 0.1 Å, and hollows of different stacking aren't told apart. Wavenumbers are with the slab held still, so by the reduced mass the stretch of a bond to one of its atoms is too low, by up to about half where that atom is much the lighter. The layer is held still too, so the stretch of a heavy atom's bond to one of its light atoms can be several times too low. The layer's copies are spectators, and whatever the equation names is added to them. Every structure has that same count, which stay whole on the slab but are arranged anew, and its energy is taken against the layer alone, as its own search arranged it, which needn't be the lowest way. What is added can squeeze the spectators into the rest of a small cell, which can cost more than on a wide face at this coverage. Only a metal atom that is added, bare or in a complex, may bond to spectators, and not if one of its ligands is their like. Any other bond to one counts as another species, and so as another step. Whether such a layer would form, or last at a process's temperature, isn't tested here.", "the_layer_alone_in_rev-vdW-DF2": {"copies_by_their_bonds": {"Br to 1 Mo and 1 Si": 6, "Br to 1 Mo": 2, "Br to 1 Si": 2}}, "known_errors": ["Against 9 binding energies of H, O and small molecules on Ru, Rh and Ir, derived from measurements, the mean absolute error was 0.33 eV (29% of the mean size) in rev-vdW-DF2, 0.49 (43%) in r²SCAN+rVV10, 0.33 (29%) in optB88-vdW and 0.29 (25%) in RPBE. In rev-vdW-DF2, all of them were too strong. RPBE's error is mostly that of NH₃ and two alkanes, which it binds too weakly or not at all. In rev-vdW-DF2, 7 differences between them of over 0.2 eV (0.61 on average) were 25% off, and 100% had the right sign. So rev-vdW-DF2 missed our pass mark (0.2 eV and 25%, with differences under 50% off and 85% right in sign). Trends between faces are barely tested. No measured case had a halogen, a precursor or a large ligand, or was on Mo or a compound.", "That check is of clean faces. Among spectators only two values were checked, water's binding among O on Ru and CO's barrier to burning among O on Rh (with 0.44 of a layer, against the measured 0.5), and the mean absolute error was 0.18 eV (20% of the mean size) in rev-vdW-DF2, 0.33 (37%) in r²SCAN+rVV10, 0.18 (21%) in optB88-vdW and 0.27 (30%) in RPBE. These are too few for a pass.", "A lower arrangement may exist. A fragment that is no step's reactant has seldom had such a start.", "Of 161 random states and tops on covered faces, a search twice as long from another seed found one lower by over 0.1 eV for 29 (18%), by 1.12 eV at most, and only a higher one for 25. It found one for 1 of the 2 that had none.", "In 14 random cases with no spin in the narrower cells, VASP's r²SCAN+rVV10 gave the saddles' heights over their two ends within 0.008 eV of this program's on average (1.0% of their mean size), and 0.04 eV at worst."], "search": "The learned potential PET-MAD relaxed 56 starts, and then 48 changes to the lowest. The starts brought the free molecule down onto the layer or into a hole in it, or took its poses from the clean face, so a lower form may lie behind a barrier. Some were set aside, as it broke up (5 starts). Another learned potential relaxed the lowest again. DFT relaxed 5 of the proposed structures.", "reaction": "SiH2Cl2(g) → SiH2Cl2*", "its_energy_eV": {"covered": {"rev-vdW-DF2": -0.3, "r²SCAN+rVV10": -0.34, "optB88-vdW": -0.41, "RPBE": 0.27, "range": "0.68 eV, 206% of their mean size (0.11 eV without RPBE)", "signs": "differ, but only by RPBE's"}, "clean": {"rev-vdW-DF2": -1.57, "r²SCAN+rVV10": -1.67, "optB88-vdW": -1.44, "RPBE": -0.77}}, "rise_from_the_clean_face_eV": {"rev-vdW-DF2": 1.26, "r²SCAN+rVV10": 1.33, "optB88-vdW": 1.02, "RPBE": 1.04, "range": "0.31 eV, 27% of their mean size (0.31 eV without RPBE)", "signs": "agree"}, "in_rev-vdW-DF2": {"bonded": "it lies clear of the slab", "bonded_on_the_clean_face": "Si to 2 Mo and 2 Si; H to 1 Mo (×2)", "bonds_to_the_slab_Å": "none, and the nearest contact is 3.44 Å", "own_bonds_Å": {"Cl1–Si2": 2.06, "Si2–H3": 1.48, "Si2–H4": 1.48, "Si2–Cl5": 2.06}, "bader_charge_e": -0.02, "bader_charges_e": {"Cl1": -0.75, "Si2": 2.74, "H3": -0.64, "H4": -0.63, "Cl5": -0.74}, "work_function_eV": {"the_layer_alone": 5.41, "with_it": 5.57}, "wavenumbers_cm-1": "13 24 29 35 47 127 180 495 551 597 696 832 905 2201 2230", "to_the_nearest_spectators_Å": ["Si2–Br(l) 3.71", "Si2–Br(l) 3.77", "Si2–Br(l) 3.83"], "structure_Å": "Cl1 0.00 0.00 4.86; Si2 -1.31 -1.47 4.25; H3 -1.16 -1.62 2.79; H4 -2.67 -1.10 4.68; Cl5 -0.80 -3.26 5.13; Br(l) -3.75 -2.96 1.90; Br(l) -2.66 0.97 1.72; Br(l) 1.56 -1.72 1.73"}, "notes": ["SiH2Cl2* is bound differently on the clean face (Si to 2 Mo and 2 Si; H to 1 Mo (×2)), so the two faces' values are of unlike states."], "doubts": ["Some of these results are doubtful; see the notes after them."], "notes_on_the_results": {"doubts": ["In rev-vdW-DF2 2 of 3 starts of SiH2Cl2* on the clean face didn't stay as they were. The lowest of those became SiHCl2* + H*, 0.31 eV above the given state, which may be short-lived."]}, "run_times": ["a search for a fragment's layers with the learned potential PET-MAD (92 atoms): 2,892 s on 16 vCPUs (AMD EPYC).", "anneals by molecular dynamics, and relaxations with a learned potential, and not DFT (82 atoms): 86 s on one shared H100.", "relaxations with a learned potential, and not DFT, 2 runs (82 to 87 atoms): 2 s each on one shared H100.", "rev-vdW-DF2 relaxation of a slab in our DFT code, 9 runs (82 to 87 atoms): 75 to 466 s each on 16 vCPUs (AMD EPYC, Intel Xeon).", "rev-vdW-DF2 single point on a slab in our DFT code, with a search for lower electronic states, 7 runs (82 to 87 atoms): 21 to 601 s each on 16 vCPUs (AMD EPYC, Intel Xeon).", "a search for a fragment's poses with the learned potential PET-MAD (77 atoms): 263 s on 16 vCPUs (AMD EPYC).", "a search for a fragment's poses among spectators with the learned potential PET-MAD (87 atoms): 505 s on 16 vCPUs (AMD EPYC).", "r²SCAN+rVV10 single point on a slab in our DFT code, with a search for lower electronic states, 4 runs (82 to 87 atoms): 125 to 523 s each on 16 vCPUs (AMD EPYC, Intel Xeon).", "optB88-vdW single point on a slab in our DFT code, with a search for lower electronic states, 4 runs (82 to 87 atoms): 44 to 193 s each on 16 vCPUs (AMD EPYC, Intel Xeon).", "RPBE single point on a slab in our DFT code, with a search for lower electronic states, 4 runs (82 to 87 atoms): 39 to 86 s each on 16 vCPUs (AMD EPYC, Intel Xeon).", "rev-vdW-DF2 force constants of an adsorbate by finite differences in our DFT code (87 atoms): 860 s on 16 vCPUs (Intel Xeon).", "rev-vdW-DF2 relaxation with a molecule's height held in our DFT code, with the learned potential PET-MAD choosing the steps (87 atoms): 313 s on 16 vCPUs (AMD EPYC)."]}